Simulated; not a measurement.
{"formula": "FeAl2O4", "space_group": "Fd-3m", "property": "relaxed structure and ground state", "method": {"name": "RPBE", "program": "dft", "in_general": "The crystal is relaxed with density functional theory in a plane-wave PAW code, using RPBE, a GGA functional, with spin. DFT starts from a learned potential's guess (PET-MAD or PET-OMat) where that lies near the starting structure, and from the starting structure too where the guess goes far. A few collinear magnetic orders are tried wherever a moment survives, and the relaxation keeps the starting symmetry unless such an order lowers it. All this is at 0 K, for perfectly ordered crystals, without zero-point energy, spin–orbit coupling, a Hubbard U or long-range dispersion forces.", "caveats": ["The ground state's runs didn't search the filling of the open d or f shell, so a state of lower energy, perhaps with a gap, may have been missed."]}, "caution": "Some of these results are doubtful; see the notes after them.", "values": {"volume_Å3_per_atom": 10.14, "density_g_per_cm3": 4.07, "formation_energy_eV_per_atom": -2.22, "band_gap_eV": 0.09, "least_direct_gap_eV": 0.09, "magnetic_order": "antiferromagnetic", "net_spin_moment_μB_per_formula_unit": 0.0, "largest_atomic_spin_moment_μB": 3.2}, "structure": {"origin_choice": 2, "cell": {"a": 8.28}, "sites": [["Fe", "8a", 0.125, 0.125, 0.125], ["Al", "16d", 0.5, 0.5, 0.5], ["O", "32e", 0.2651, 0.2651, 0.2651]], "relaxed_in": "RPBE", "starting_structure": "a calculated one from the Materials Project", "before_relaxation": {"space_group": "Fd-3m", "origin_choice": 2, "cell": {"a": 8.127}, "sites": [["Fe", "8a", 0.125, 0.125, 0.125], ["Al", "16d", 0.5, 0.5, 0.5], ["O", "32e", 0.2652, 0.2652, 0.2652]]}}, "notes_on_the_results": {"notes": ["Relaxed FeAl₂O₄: space group Fd-3m, 14 atoms in the primitive cell, 10.14 Å³ per atom, 4.07 g/cm³", "Neighbours: Fe has 4 O at 2.01 Å [FeO₄ tetrahedron]. Al has 6 O at 1.95 Å [AlO₆ octahedron, angles 82 to 98°]. O has 3 Al at 1.95 Å and 1 Fe at 2.01 Å. The shortest Al–Al distance is 2.93 Å, Fe–Al 3.43 Å and Fe–Fe 3.59 Å.", "Formation energy: −2.220 eV per atom, from ferromagnetic bcc Fe (space group Im-3m), fcc Al (space group Fm-3m) and O₂ molecules.", "Magnetism: undecided, since the states that were compared may fill their orbitals differently. The results here are for the one that ends lowest, which is antiferromagnetic, with no net moment. Spins are opposed in all of the Fe–Fe pairs at 3.59 Å. The spins form alternating (100) layers, 2.1 Å apart. The moments within atomic spheres, whose radii are about 0.4 of each atom's shortest bond and so grow with it, are Fe ±3.20, O ±0.06 μB.", "This is the lowest state found from 20 collinear starts. On one structure close to the final one, rougher runs with fewer k-points give the states these energies in meV per Fe, by the share of Fe–Fe pairs that are opposed: this order (all at 3.59 Å and none at 5.81 Å), −25; 3/4 at 3.59 Å and half at 5.81 Å, −22; half at 3.59 Å and all at 5.81 Å, −18.5; half at 3.59 Å and none at 5.81 Å, −15.2; parallel, 0. With each relaxed and with the full k-points, this state lies 25 meV per Fe below parallel spins. The list leaves out further states, from −10.0 up.", "The starting symmetry leaves electrons in a partly filled degenerate level, so strains that split it were tried too, and led to this state. Parallel spins weren't found with it split alike, so the difference between the two isn't a coupling of spins alone, and isn't counted as one.", "That distortion strains the crystal by up to 1.5% and shifts atoms by up to 0.02 Å, which is averaged out in the structure above.", "Band gap (RPBE): 0.09 eV, direct, at X. The conduction bands are as low at Γ, to within 0.01 eV."]}, "run_times": {"this_calculation": ["RPBE single point, 22 runs: from 2 s (14 atoms, 5×5×5 k-mesh, light settings) to 23 s (14 atoms, 600 k-points, spin-polarised) on 4 vCPUs, summing to 3.6 min.", "RPBE single point, 4 runs (28 atoms, 64 k-points, spin-polarised, light settings): 3 to 22 s each on 16 vCPUs (AMD EPYC), summing to 33 s.", "RPBE relaxation, 5 runs (14 atoms, spin-polarised): from 13 s (600 k-points, 2 steps) to 1.7 min (7×7×7 k-mesh, 9 steps) on 16 vCPUs, summing to 4.3 min.", "RPBE relaxation, with its SCF unconverged (14 atoms, 7×7×7 k-mesh, spin-polarised): 25 s on 16 vCPUs (AMD EPYC).", "RPBE single point with band energies (14 atoms, 600 k-points, bands at 153 k-points, spin-polarised): 23 s on 16 vCPUs (AMD EPYC).", "RPBE single point with band energies (14 atoms, 600 k-points, bands at 17 k-points, spin-polarised): 2.2 min on 4 vCPUs (Intel Xeon).", "Together these used 1.9 vCPU-hours."]}}